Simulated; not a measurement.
{"formula": "SrHg3", "space_group": "P6_3/mmc", "property": "relaxed structure and formation energy", "method": {"name": "r²SCAN", "program": "our DFT code", "known_error": "On alloys and other crystals with few anions or none in our tests, it missed measured formation enthalpies by 0.05 eV per atom and volumes by 1.5% on average. Its competing phases and elements may have used one too. Put on one zero, their energies agreed within 0.13 meV per atom in nine of ten, but about one magnetic run in fifty ended in another state."}, "notes": ["A learned potential took the relaxation's first steps, and DFT finished it. No distortion of lower symmetry was looked for, except any that an order of spins or orbitals brings, so the crystal may be unstable against one.", "The values with spin–orbit coupling rest on a further run, with no atom moved. All the others leave it out. In our tests on six compounds, our DFT code and VASP differed by 0.01 eV per atom on average in the coupling's effect on the formation energy.", "The hull is built from a list of measured and predicted phases of these elements, in the same method. Most of those were relaxed by a learned potential and then loosely by DFT, which in a few left the potential's cell as it was.", "The states at the Fermi level are averaged over about 0.1 eV."], "structure": {"cell": {"a": 7.013, "c": 5.124}, "sites": [["Sr", "2c", "1/3", "2/3", 0.25], ["Hg", "6h", 0.8453, 0.6906, 0.25]], "relaxed_in": "r²SCAN", "before_relaxation": {"source": "a calculated one from the Materials Project", "space_group": "P6_3/mmc", "cell": {"a": 6.954, "c": 5.223}, "sites": [["Sr", "2c", "1/3", "2/3", 0.25], ["Hg", "6h", 0.8439, 0.6878, 0.25]]}}, "values": {"formation_energy_eV_per_atom": -0.467, "energy_above_hull_meV_per_atom": 0, "cohesive_energy_eV_per_atom": 1.26, "band_gap_eV": 0.0, "states_at_fermi_level_per_eV_per_atom": 0.51, "unenhanced_sommerfeld_coefficient_mJ_per_K2_per_mol_of_atoms": 1.2, "density_g_per_cm3": 10.49, "volume_Å3_per_atom": 27.28, "magnetic_order": "none", "formation_energy_with_spin_orbit_eV_per_atom": -0.499, "band_gap_with_spin_orbit_eV": 0.0, "states_at_fermi_level_with_spin_orbit_per_eV_per_atom": 0.5, "dimensions_of_bonding": 3, "is_polar": false, "nearest_neighbours_Å": {"Hg–Hg": 3.18, "Sr–Hg": 3.36}, "neighbours": {"Sr": "12 Hg (6 at 3.36 and 6 at 3.51 Å) [anticuboctahedron]", "Hg": "6 Hg (4 at 3.18 and 2 at 3.25 Å) and 4 Sr (2 at 3.36 and 2 at 3.51 Å)"}, "lowest_mixture_of_other_formulas": [{"formula": "Sr14Hg51", "space_group": "P-6", "share_of_atoms": 0.707, "formation_energy_eV_per_atom": -0.408, "structure_is_from": "the Materials Project"}, {"formula": "SrHg2", "space_group": "P6/mmm", "share_of_atoms": 0.293, "formation_energy_eV_per_atom": -0.559, "structure_is_from": "the Materials Project"}], "energy_above_that_mixture_meV_per_atom": -15}, "notes_on_the_results": {"notes": ["The formation energy is relative to fcc Sr (ferromagnetic in r²SCAN, unlike the real metal; the moments lower it by about 8 meV per atom) and solid Hg.", "Another structure of this formula, one from the Materials Project in space group Pmmn, lies 9 meV per atom above the crystal.", "The relaxed crystal is itself among the listed phases, one from the Materials Project, and the Materials Project or the COD lists a sample in its space group.", "No lower state came from starting with parallel spins."]}, "run_times": {"relaxation_and_ground_state": ["Our DFT code, r²SCAN single point, 5 runs (8 atoms): from 9 s (80 k-points, spin-polarised) to 15 s (490 k-points) on 4 vCPUs (AMD EPYC), summing to 59 s.", "Our DFT code, r²SCAN relaxation (8 atoms, 216 k-points, 4 steps): 16 s on 4 vCPUs (AMD EPYC).", "Our DFT code, r²SCAN relaxation (8 atoms, 490 k-points, 4 steps): 10 s on 16 vCPUs (AMD EPYC).", "Our DFT code, r²SCAN single point with band energies (8 atoms, 288 k-points, bands at 116 k-points): 10 s on 16 vCPUs (AMD EPYC).", "Our DFT code, r²SCAN single point with density of states (8 atoms, 96 k-points, 768-point k-mesh for the density of states): 15 s on 4 vCPUs (AMD EPYC).", "Our DFT code, r²SCAN+SOC single point with density of states (8 atoms, 96 k-points, 768-point k-mesh for the density of states): 27 s on 16 vCPUs (AMD EPYC).", "Together these used 19 vCPU-minutes."]}}